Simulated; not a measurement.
{"formula": "Ce3Pd20Ge6", "space_group": "Fm-3m", "property": "magnetic ground state among collinear orders", "method": {"name": "r²SCAN", "program": "dft", "known_error": "On compounds of Ce, Yb and the actinides in our tests, it told rightly whether a magnet has a net moment or is an antiferromagnet in 29 of 41, and gave moments to 30 of 43 that have no magnetic order. Its competing phases and elements may have used any of our builds. Put on one zero, their energies agreed within 0.13 meV per atom in nine of ten, but about one magnetic run in fifty ended in another state."}, "notes": ["The moments are spins alone, and a site's is that within a sphere whose radius is about 0.4 of its atom's shortest bond.", "A label such as Ce1 counts that element's sites, in the structure's order.", "r²SCAN leaves the 4f electron of trivalent Ce at the Fermi level, which can make an insulator a metal. A partly filled 4f shell has several states in r²SCAN, and a calculation can end in one that is up to 0.1 eV per atom above the lowest.", "r²SCAN can give a metal moments that are too large, or that the real one lacks, and can choose the wrong order.", "The moment on Ce is the spin alone, without the orbital moment, which opposes the spin and is usually larger."], "caution": "Some of these results are doubtful; see the notes after them.", "structure": {"cell": {"a": 12.491}, "sites": [["Ce", "4a", 0, 0, 0], ["Ce", "8c", 0.25, 0.25, 0.25], ["Pd", "32f", 0.383, 0.383, 0.383], ["Pd", "48h", 0, 0.1742, 0.1742], ["Ge", "24e", 0.2676, 0, 0]], "relaxed_in": "r²SCAN", "starting_structure": "a calculated one from the Materials Project"}, "values": {"magnetic_order": "antiferromagnetic", "kind_of_order_is_decided_in_this_method": true, "net_moment_μB_per_formula_unit": 0.0, "site_moments_μB": {"Ce1": [0.82, -0.82], "Ce2": [0.89, -0.89]}, "list_of_orders": [{"order": "the ground state's order (spins opposed in half of the Ce1–Ce2 pairs at 5.41 Å and 1/3 of the Ce2–Ce2 pairs at 6.25 Å)", "energy_meV_per_magnetic_atom": -39}, {"order": "spins opposed in half of the Ce1–Ce2 pairs at 5.41 Å and 2/3 of the Ce2–Ce2 pairs at 6.25 Å", "energy_meV_per_magnetic_atom": -38}, {"order": "spins opposed in 1/4 of the Ce1–Ce2 pairs at 5.41 Å and half of the Ce2–Ce2 pairs at 6.25 Å", "energy_meV_per_magnetic_atom": -8.2}, {"order": "spins opposed in all of the Ce1–Ce2 pairs at 5.41 Å and none of the Ce2–Ce2 pairs at 6.25 Å", "energy_meV_per_magnetic_atom": 0}]}, "measured": ["The measured magnetic order is antiferromagnetic, with k = (0, 0, 1), by neutron diffraction, on a powder, at low temperature (quoted by Paschen and Larrea J., arXiv:1403.1386, 2014).", "The measured ordered moment of its Ce atoms is 1.1 μB, on the 4a site, the only one that orders magnetically, at 0.05 K, by neutron scattering (quoted by Nemoto et al., arXiv:cond-mat/0310552, 2003). In Ce the orbital moment opposes the spin and is often the larger, so the measured moment can't be compared with a calculated spin, and any nearness of the two is chance.", "A real order can be non-collinear, or repeat over a longer distance than any of the few arrangements that are calculated.", "An ordered moment that is measured by neutrons includes the orbital part, and in an antiferromagnet is lowered by zero-point fluctuations of the spins, while a calculated one is the spin within a sphere."], "ground_state": {"method": "r²SCAN", "program": "dft", "energy_above_hull_meV_per_atom": 0}, "notes_on_the_results": {"notes": ["By their coarse meshes of k-points, the list's energies can be several meV off.", "Spins are opposed in half of the Ce1–Ce2 pairs at 5.41 Å and in 1/3 of the Ce2–Ce2 pairs at 6.25 Å. The spins form (100) layers 3.1 Å apart, two up and two down.", "This is the lowest state found from eight collinear starts. The list's distances and energies, per Ce, are from rougher runs with fewer k-points, on the structure relaxed from parallel spins. With the full k-points, and relaxed only where that promised a gain, this state lies 36 meV per Ce below the state that parallel spins led to. Relaxing this order promised next to no gain, so its structure is the one to which the parallel start relaxed. Some spins of a parallel start turned over by themselves, so there is no relaxed parallel state to compare with. The list leaves out further states, from −7.9 up."]}}